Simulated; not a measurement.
{"formula": "La0.5Y0.5AgSb2", "space_group": "P4/nmm", "property": "random alloy", "of": {"alloy": "La1-xYxAgSb2", "x": 0.5}, "method": {"name": "r²SCAN+rVV10 on a special quasirandom cell of 64 atoms, at 0 K and without the entropy of mixing", "program": "The DFT code, and icet 4.0 for the arrangement", "known_error": "We have no test on such alloys, and in our tests on eight alloys of two metals, the mixing energy missed the measured or fitted one by 17 meV per atom on average, and by 48 in Cu–Au."}, "notes": ["Neither end member was found to have moments, and the cell was calculated without spin.", "The distances are means over each shared site's 12 nearest atoms."], "structure": {"origin_choice": 2, "cell": {"a": 4.327, "c": 10.821}, "sites": [[{"La": 0.5, "Y": 0.5}, "2c", 0.25, 0.25, 0.2631], ["Ag", "2a", 0.75, 0.25, 0], ["Sb", "2b", 0.75, 0.25, 0.5], ["Sb", "2c", 0.25, 0.25, 0.8252]], "relaxed_in": "r²SCAN+rVV10", "starting_structure": "one between the relaxed LaAgSb2 and YAgSb2, both begun in the structure of LaAgSb2, which is a calculated one from the Materials Project"}, "values": {"mixing_energy_meV_per_atom": 5.4, "interaction_parameter_eV_per_shared_site": 0.086, "formation_energy_eV_per_atom": -0.785, "density_g_per_cm3": 7.63, "volume_Å3_per_atom": 25.33, "volume_above_vegards_law_percent": 0.1, "mean_nearest_neighbour_distances_Å": {"La–Ag": 3.58, "La–Sb": 3.31, "Y–Ag": 3.57, "Y–Sb": 3.25}}, "ground_state": {"method": "r²SCAN+rVV10", "program": "dft", "energy_above_hull_meV_per_atom": 5}, "notes_on_the_results": {"notes": ["The mixing energy takes the end members on their usual meshes, and would be 4.7 meV per atom with them on the cell's own k-points. In our tests on small cells of metals, the k-points left errors of up to 4 meV per atom in the mixing energy.", "The structure is the supercell's average, in LaAgSb2's symmetry, and the atoms lie up to 0.10 Å from its sites. A learned potential took the relaxation's first steps, and DFT finished it.", "The formation energy is relative to double hcp La, hcp Y (ferromagnetic in r²SCAN+rVV10, unlike the real metal; the moments lower that metal by about 40 meV per Y atom), fcc Ag and rhombohedral Sb."]}, "run_times": {"this_property": ["r²SCAN+rVV10 single point, 5 runs (8 atoms): from 9 s (75 k-points, spin-polarised) to 16 s (144 k-points, spin-polarised, light settings) on 4 vCPUs (AMD EPYC), summing to 63 s.", "r²SCAN+rVV10 relaxation, 2 runs (8 atoms): 8 s (196 k-points, 6 steps) and 12 s (384 k-points, 4 steps) on 16 vCPUs (AMD EPYC).", "r²SCAN+rVV10 single point with band energies (8 atoms, 200 k-points, bands at 121 k-points): 8 s on 16 vCPUs (AMD EPYC).", "r²SCAN+rVV10 single point with density of states (8 atoms, 147 k-points, 1,176-point k-mesh for the density of states): 10 s on 16 vCPUs (AMD EPYC).", "r²SCAN+rVV10+SOC single point with density of states (8 atoms, 147 k-points, 1,176-point k-mesh for the density of states): 25 s on 16 vCPUs (AMD EPYC).", "The learned potential PET-MAD, first guess at the structure, which DFT may not use (8 atoms): 12 s on 4 vCPUs (AMD EPYC).", "r²SCAN+rVV10 single point, 7 runs (8 atoms): from 7 s (192 k-points, light settings) to 25 s (512 k-points) on 4 vCPUs (AMD EPYC), summing to 1.7 min.", "r²SCAN+rVV10 single point (64 atoms, 4×4×4 k-mesh): 4.1 min on 16 vCPUs (AMD EPYC).", "r²SCAN+rVV10 relaxation, 2 runs (5 steps): 9 s (8 atoms, 196 k-points) and 3.4 min (64 atoms, 3×3×3 k-mesh) on 16 vCPUs (AMD EPYC).", "r²SCAN+rVV10 single point with band energies, 2 runs (8 atoms, 256 k-points): 9 s (bands at 115 k-points) and 11 s (bands at 379 k-points) on 16 vCPUs (AMD EPYC).", "r²SCAN+rVV10 single point with band energies, 2 runs (8 atoms, 256 k-points): 9 s (bands at 7 k-points) and 11 s (bands at 16 k-points) on 4 vCPUs (AMD EPYC).", "The learned potential PET-MAD, relaxations of the shaken end members, with the choice of their supercell, 2 runs: 29 s (64 atoms) and 47 s (80 atoms) on 4 vCPUs (AMD EPYC).", "HSE06 single point with band energies, 2 runs (8 atoms, bands at 7 k-points): 21 s (72 k-points) and 30 s (147 k-points) on 16 vCPUs (AMD EPYC).", "icet and the learned potential PET-MAD, search for a special quasirandom structure, and its relaxation to start DFT from (64 atoms): 28 s on 4 vCPUs (AMD EPYC).", "Together these used 3.0 vCPU-hours.", "Of these, the runs added for a random alloy's supercell (methods run: r²SCAN+rVV10, a learned potential, HSE06) used 2.8 vCPU-hours.", "A calculation may also rest on runs that weren't added for it.", "Its runs, timed or not, include those on its pure end members."]}}